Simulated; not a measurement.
{"pair": "Ne–V", "atomic_numbers": [10, 23], "series": ["Short-range repulsion between Ne and another atom", "Short-range repulsion between V and another atom"], "about": "The energy of two neutral atoms as they're pushed together, over that of the separate atoms in the same method. It sets how an ion scatters and slows in plasma etching, sputtering and implantation. Each value is that of the lowest electronic state found with the nuclei at rest. A real collision can be too fast to stay in that state, and can eject electrons, and in a solid the neighbours change the last few eV.", "method": "All-electron calculations in PySCF, spin-unrestricted, with scalar relativity (spin-free X2C), Gaussian nuclei, density fitting and no spin–orbit coupling. The basis is Dyall's uncontracted all-electron triple-zeta one, to which we added even-tempered diffuse functions, and d and f functions in its gaps. It has no counterpoise correction. Of the functionals, r²SCAN is the main one, and only ωB97M-V has a term for dispersion.", "search": "At each distance r²SCAN searched the spins and the numbers of filled σ, π, δ and φ orbitals, in the like double-zeta basis, with real orbitals and the symmetry C2v. It moved one electron at a time, tried the neighbouring distances' configurations and orbitals, and tried opposite spins on the two atoms. The other methods ranked up to twelve of its configurations within 2 eV of its lowest, in that basis. Its own lowest few and each of theirs were then run in the triple-zeta basis, where each method gives its lowest. They all start from r²SCAN's orbitals, so they can miss a state that it puts higher or lacks, as where Hartree–Fock would part the two spins further, or slide into another of the same symmetry. No solution's stability was tested, so one may be a saddle point, and too high. For each free atom, up to eight within 2 eV were run in every method. A d-block atom was also run from every high-spin filling of its s and d orbitals, and of their hybrids. Under about 100 eV, Hartree–Fock then made a like search of its own for the pair, and gives the lower of its two results. MP2 and CCSD(T) weren't run on that search's states.", "correlated_methods": "CCSD(T) is unrestricted MP2 in the triple-zeta basis, plus the difference between CCSD(T) and MP2 in the double-zeta one, without its highest empty orbitals. For the pair it's the lowest over the configurations that are lowest in r²SCAN, ωB97M-V or MP2. A run with an amplitude over 0.6 has broken down, and isn't counted, for the pair or for an atom. CCSD(T) also needs the same Hartree–Fock determinant in both bases. So under 100 eV it isn't given where a jump in the difference between their MP2 correlation energies suggests otherwise, as at about 0.2% of points. MP2 and CCSD(T) correlate all 33 electrons.", "formulas": "ZBL, Kr–C and Molière aren't calculations of this pair. They're the general screened Coulomb formulas that simulators of sputtering and implantation use, with the last two on Firsov's screening length, as in SDTrimSP's manual (Mutzke et al., report IPP 2019-02).", "numerical_checks": "A sample of 89 pairs was searched again, about twice as widely. Atoms with open d shells are the hardest to search, and there is one such atom in 39 of those pairs, and two in 14. Of the sample's 1845 distances, the second search was over 0.05 eV lower at 5 (at worst by 0.08 eV, for Mg–La at 2.2 Å, or 4% of its energy of 2.11 eV), and the first at 4 (at worst by 0.12 eV, for Br–Zr at 2 Å, or 7.1% of its energy of -1.67 eV). At 24 test geometries of 12 pairs, a much finer grid, exact integrals on the same density, and dropping fewer nearly dependent functions each moved r²SCAN's repulsion by at most 0.004 eV, and at most 0.7%.", "lab_check": "This sort of pair hasn't been checked against measurements, which we have only for pairs of noble gases. Pairs of noble gases missed our check against 26 curves of 14 pairs, which were fitted to the scattering of fast beams between 1954 and 1974, and mostly come from one review (Leonas, Sov. Phys. Usp. 15, 266 (1973)). At the middles of those curves, from 0.4 to 78 eV, r²SCAN's closest approach is off by a mean 5.4% (the mark was 5%, the signed mean is +3.7% and the worst 13%), CCSD(T)'s by 5.4% and the ZBL formula's by 9.7%. In its changes between pairs, of a mean 0.61 Å, r²SCAN is off by 21% (the mark was a third), with the right sign in 219 of the 222 over 0.1 Å.", "doubts": ["CCSD(T) puts the free V atom's configuration that is lowest in r²SCAN 0.3 eV over another. So the two methods' curves end in unlike atoms, and r²SCAN's last few eV are less sure, as are the formulas' errors against them."], "free_atoms_in_r²SCAN": {"Ne": {"spin": 0, "highest_filled_level_eV": -13.97}, "V": {"spin": 5, "highest_filled_level_eV": -2.8, "spin_in_other_methods": {"ωB97M-V": 3, "Hartree–Fock": 3, "CCSD(T)": 3}}}, "energies_eV": [{"distance_Å": 0.125, "r²SCAN": 11302.6, "LDA": 11289.7, "PBE0": 11301.5, "ωB97M-V": 11305.1, "Hartree–Fock": 11310.8, "MP2": 11304.2, "CCSD(T)": 11305.6, "ZBL": 11019.2, "Kr–C": 11297.2, "Molière": 10811.8}, {"distance_Å": 0.15, "r²SCAN": 8219.0, "LDA": 8206.8, "PBE0": 8217.8, "ωB97M-V": 8221.3, "Hartree–Fock": 8226.1, "MP2": 8220.4, "CCSD(T)": 8221.5, "ZBL": 8011.5, "Kr–C": 8238.6, "Molière": 7896.5}, {"distance_Å": 0.2, "r²SCAN": 4707.0, "LDA": 4696.0, "PBE0": 4705.7, "ωB97M-V": 4708.2, "Hartree–Fock": 4712.8, "MP2": 4706.7, "CCSD(T)": 4707.8, "ZBL": 4652.2, "Kr–C": 4837.8, "Molière": 4660.8}, {"distance_Å": 0.25, "r²SCAN": 2931.7, "LDA": 2922.3, "PBE0": 2930.5, "ωB97M-V": 2932.6, "Hartree–Fock": 2936.0, "MP2": 2930.9, "CCSD(T)": 2931.9, "ZBL": 2931.3, "Kr–C": 3095.6, "Molière": 3017.1}, {"distance_Å": 0.3, "r²SCAN": 1963.1, "LDA": 1954.5, "PBE0": 1961.9, "ωB97M-V": 1963.8, "Hartree–Fock": 1966.8, "MP2": 1962.3, "CCSD(T)": 1963.2, "ZBL": 1950.6, "Kr–C": 2094.2, "Molière": 2080.6}, {"distance_Å": 0.35, "r²SCAN": 1389.4, "LDA": 1381.8, "PBE0": 1388.2, "ωB97M-V": 1390.0, "Hartree–Fock": 1393.1, "MP2": 1388.8, "CCSD(T)": 1389.6, "ZBL": 1351.1, "Kr–C": 1473.2, "Molière": 1501.6}, {"distance_Å": 0.4, "r²SCAN": 1001.8, "LDA": 995.0, "PBE0": 1000.8, "ωB97M-V": 1002.3, "Hartree–Fock": 1006.4, "MP2": 1001.2, "CCSD(T)": 1002.1, "ZBL": 965.7, "Kr–C": 1067.1, "Molière": 1120.7}, {"distance_Å": 0.45, "r²SCAN": 713.4, "LDA": 707.5, "PBE0": 712.5, "ωB97M-V": 713.7, "Hartree–Fock": 717.6, "MP2": 712.0, "CCSD(T)": 713.4, "ZBL": 707.9, "Kr–C": 790.9, "Molière": 857.7}, {"distance_Å": 0.5, "r²SCAN": 512.0, "LDA": 506.9, "PBE0": 511.2, "ωB97M-V": 512.2, "Hartree–Fock": 515.5, "MP2": 510.5, "CCSD(T)": 511.9, "ZBL": 529.8, "Kr–C": 597.3, "Molière": 669.1}, {"distance_Å": 0.6, "r²SCAN": 278.7, "LDA": 274.4, "PBE0": 278.0, "ωB97M-V": 278.7, "Hartree–Fock": 281.7, "MP2": 277.4, "CCSD(T)": 278.6, "ZBL": 312.1, "Kr–C": 356.4, "Molière": 424.4}, {"distance_Å": 0.7, "r²SCAN": 164.6, "LDA": 160.9, "PBE0": 164.1, "ωB97M-V": 164.5, "Hartree–Fock": 167.0, "MP2": 163.6, "CCSD(T)": 164.6, "ZBL": 193.5, "Kr–C": 223.1, "Molière": 279.4}, {"distance_Å": 0.8, "r²SCAN": 104.7, "LDA": 101.6, "PBE0": 104.2, "ωB97M-V": 104.3, "Hartree–Fock": 107.1, "MP2": 104.3, "CCSD(T)": 104.3, "ZBL": 124.6, "Kr–C": 144.9, "Molière": 188.7}, {"distance_Å": 0.9, "r²SCAN": 69.6, "LDA": 66.92, "PBE0": 69.2, "ωB97M-V": 69.27, "Hartree–Fock": 72.53, "MP2": 69.43, "CCSD(T)": 69.58, "ZBL": 82.69, "Kr–C": 96.92, "Molière": 129.7}, {"distance_Å": 1.0, "r²SCAN": 46.66, "LDA": 44.18, "PBE0": 46.36, "ωB97M-V": 46.36, "Hartree–Fock": 49.67, "MP2": 46.48, "CCSD(T)": 46.69, "ZBL": 56.16, "Kr–C": 66.37, "Molière": 90.36}, {"distance_Å": 1.1, "r²SCAN": 30.49, "LDA": 28.46, "PBE0": 30.3, "ωB97M-V": 30.3, "Hartree–Fock": 32.89, "MP2": 30.55, "CCSD(T)": 30.67, "ZBL": 38.9, "Kr–C": 46.31, "Molière": 63.62}, {"distance_Å": 1.2, "r²SCAN": 19.54, "LDA": 17.84, "PBE0": 19.39, "ωB97M-V": 19.32, "Hartree–Fock": 21.4, "MP2": 19.54, "CCSD(T)": 19.58, "ZBL": 27.39, "Kr–C": 32.81, "Molière": 45.17}, {"distance_Å": 1.3, "r²SCAN": 12.43, "LDA": 11.04, "PBE0": 12.33, "ωB97M-V": 12.19, "Hartree–Fock": 13.87, "MP2": 12.45, "CCSD(T)": 12.39, "ZBL": 19.58, "Kr–C": 23.53, "Molière": 32.3}, {"distance_Å": 1.4, "r²SCAN": 7.74, "LDA": 6.825, "PBE0": 7.896, "ωB97M-V": 7.695, "Hartree–Fock": 8.873, "MP2": 7.987, "CCSD(T)": 7.856, "ZBL": 14.18, "Kr–C": 17.05, "Molière": 23.23}, {"distance_Å": 1.5, "r²SCAN": 4.776, "LDA": 4.039, "PBE0": 4.922, "ωB97M-V": 4.816, "Hartree–Fock": 5.686, "MP2": 5.027, "CCSD(T)": 4.946, "ZBL": 10.4, "Kr–C": 12.45, "Molière": 16.8}, {"distance_Å": 1.6, "r²SCAN": 2.929, "LDA": 2.327, "PBE0": 3.06, "ωB97M-V": 2.983, "Hartree–Fock": 3.716, "MP2": 3.141, "CCSD(T)": 3.11, "ZBL": 7.708, "Kr–C": 9.152, "Molière": 12.2}, {"distance_Å": 1.8, "r²SCAN": 1.101, "LDA": 0.7, "PBE0": 1.211, "ωB97M-V": 1.208, "Hartree–Fock": 1.764, "MP2": 1.26, "CCSD(T)": 1.343, "ZBL": 4.369, "Kr–C": 5.026, "Molière": 6.51}, {"distance_Å": 2.0, "r²SCAN": 0.431, "LDA": 0.168, "PBE0": 0.522, "ωB97M-V": 0.575, "Hartree–Fock": 1.011, "MP2": 0.554, "CCSD(T)": 0.712, "ZBL": 2.569, "Kr–C": 2.806, "Molière": 3.517}, {"distance_Å": 2.2, "r²SCAN": 0.186, "LDA": 0.014, "PBE0": 0.259, "ωB97M-V": 0.34, "Hartree–Fock": 0.677, "MP2": 0.284, "CCSD(T)": 0.462, "ZBL": 1.558, "Kr–C": 1.585, "Molière": 1.919}, {"distance_Å": 2.4, "r²SCAN": 0.089, "LDA": -0.027, "PBE0": 0.147, "ωB97M-V": 0.233, "Hartree–Fock": 0.486, "MP2": 0.168, "CCSD(T)": 0.325, "ZBL": 0.971, "Kr–C": 0.904, "Molière": 1.056}, {"distance_Å": 2.6, "r²SCAN": 0.045, "LDA": -0.037, "PBE0": 0.09, "ωB97M-V": 0.164, "Hartree–Fock": 0.351, "MP2": 0.108, "CCSD(T)": 0.227, "ZBL": 0.618, "Kr–C": 0.52, "Molière": 0.585}], "closest_approach": {"about": "The turning point of a head-on collision with that energy in the centre-of-mass frame, by interpolating each method's energies.", "values": [{"energy_eV": 1, "distance_Å": {"r²SCAN": 1.82, "LDA": 1.742, "PBE0": 1.844, "ωB97M-V": 1.847, "Hartree–Fock": 2.005, "MP2": 1.854, "CCSD(T)": 1.885, "ZBL": 2.387, "Kr–C": 2.364, "Molière": 2.418}, "formulas'_errors_in_%_of_r²SCAN's_distance": {"ZBL": 31.1, "Kr–C": 29.9, "Molière": 32.9}, "of_the_methods_but_Hartree–Fock": {"spread_in_%_of_r²SCAN's_distance": 7.8, "against_ZBL": "all stop the atoms closer together"}}, {"energy_eV": 3, "distance_Å": {"r²SCAN": 1.595, "LDA": 1.555, "PBE0": 1.604, "ωB97M-V": 1.599, "Hartree–Fock": 1.653, "MP2": 1.61, "CCSD(T)": 1.608, "ZBL": 1.94, "Kr–C": 1.977, "Molière": 2.052}, "formulas'_errors_in_%_of_r²SCAN's_distance": {"ZBL": 21.6, "Kr–C": 23.9, "Molière": 28.7}, "of_the_methods_but_Hartree–Fock": {"spread_in_%_of_r²SCAN's_distance": 3.5, "against_ZBL": "all stop the atoms closer together"}}, {"energy_eV": 10, "distance_Å": {"r²SCAN": 1.346, "LDA": 1.321, "PBE0": 1.347, "ωB97M-V": 1.343, "Hartree–Fock": 1.373, "MP2": 1.349, "CCSD(T)": 1.347, "ZBL": 1.513, "Kr–C": 1.571, "Molière": 1.663}, "formulas'_errors_in_%_of_r²SCAN's_distance": {"ZBL": 12.4, "Kr–C": 16.7, "Molière": 23.5}, "of_the_methods_but_Hartree–Fock": {"spread_in_%_of_r²SCAN's_distance": 2.1, "against_ZBL": "all stop the atoms closer together"}}, {"energy_eV": 30, "distance_Å": {"r²SCAN": 1.104, "LDA": 1.088, "PBE0": 1.102, "ωB97M-V": 1.102, "Hartree–Fock": 1.122, "MP2": 1.104, "CCSD(T)": 1.105, "ZBL": 1.174, "Kr–C": 1.227, "Molière": 1.322}, "formulas'_errors_in_%_of_r²SCAN's_distance": {"ZBL": 6.3, "Kr–C": 11.1, "Molière": 19.8}, "of_the_methods_but_Hartree–Fock": {"spread_in_%_of_r²SCAN's_distance": 1.5, "against_ZBL": "all stop the atoms closer together"}}, {"energy_eV": 100, "distance_Å": {"r²SCAN": 0.811, "LDA": 0.804, "PBE0": 0.81, "ωB97M-V": 0.81, "Hartree–Fock": 0.817, "MP2": 0.81, "CCSD(T)": 0.81, "ZBL": 0.853, "Kr–C": 0.892, "Molière": 0.972}, "formulas'_errors_in_%_of_r²SCAN's_distance": {"ZBL": 5.2, "Kr–C": 10.0, "Molière": 19.8}, "of_the_methods_but_Hartree–Fock": {"spread_in_%_of_r²SCAN's_distance": 0.9, "against_ZBL": "all stop the atoms closer together"}}, {"energy_eV": 300, "distance_Å": {"r²SCAN": 0.587, "LDA": 0.585, "PBE0": 0.587, "ωB97M-V": 0.587, "Hartree–Fock": 0.589, "MP2": 0.586, "CCSD(T)": 0.587, "ZBL": 0.608, "Kr–C": 0.636, "Molière": 0.683}, "formulas'_errors_in_%_of_r²SCAN's_distance": {"ZBL": 3.6, "Kr–C": 8.3, "Molière": 16.3}, "of_the_methods_but_Hartree–Fock": {"spread_in_%_of_r²SCAN's_distance": 0.4, "against_ZBL": "all stop the atoms closer together"}}, {"energy_eV": 1000, "distance_Å": {"r²SCAN": 0.4003, "LDA": 0.3992, "PBE0": 0.4001, "ωB97M-V": 0.4003, "Hartree–Fock": 0.401, "MP2": 0.4002, "CCSD(T)": 0.4003, "ZBL": 0.3946, "Kr–C": 0.4106, "Molière": 0.4208}, "formulas'_errors_in_%_of_r²SCAN's_distance": {"ZBL": -1.4, "Kr–C": 2.6, "Molière": 5.1}, "of_the_methods_but_Hartree–Fock": {"spread_in_%_of_r²SCAN's_distance": 0.3, "against_ZBL": "all stop the atoms farther apart"}}, {"energy_eV": 3000, "distance_Å": {"r²SCAN": 0.2474, "LDA": 0.247, "PBE0": 0.2473, "ωB97M-V": 0.2474, "Hartree–Fock": 0.2475, "MP2": 0.2473, "CCSD(T)": 0.2474, "ZBL": 0.2473, "Kr–C": 0.2538, "Molière": 0.2507}, "formulas'_errors_in_%_of_r²SCAN's_distance": {"ZBL": 0.0, "Kr–C": 2.6, "Molière": 1.4}, "of_the_methods_but_Hartree–Fock": {"spread_in_%_of_r²SCAN's_distance": 0.2, "against_ZBL": "they disagree on the sign"}}]}, "momentum_transfer_cross_section": {"about": "The classical scattering integral of 1 − cos θ over the impact area, at that energy in the centre-of-mass frame, by our own quadrature. A calculated curve counts only where it's positive, so the pair's attraction is left out. The nuclear stopping is the energy that the moving atom loses to one at rest, integrated over the impact area, and so is that area times half its loss in a head-on collision. It's for the elements' mean masses, and leaves out electronic stopping.", "values": [{"energy_eV": 100, "area_Å²": {"r²SCAN": 2.57, "LDA": 2.52, "PBE0": 2.56, "ωB97M-V": 2.56, "Hartree–Fock": 2.63, "MP2": 2.56, "CCSD(T)": 2.57, "ZBL": 2.81, "Kr–C": 3.08, "Molière": 3.64}, "formulas'_errors_in_%_of_r²SCAN's_area": {"ZBL": 9.3, "Kr–C": 19.8, "Molière": 41.7}, "nuclear_stopping": {"Ne on V": {"energy_in_the_laboratory_eV": 140, "eV_Å²": {"r²SCAN": 146.0, "ZBL": 159.0}}, "V on Ne": {"energy_in_the_laboratory_eV": 352, "eV_Å²": {"r²SCAN": 368.0, "ZBL": 402.0}}}}, {"energy_eV": 300, "area_Å²": {"r²SCAN": 1.36, "LDA": 1.35, "PBE0": 1.36, "ωB97M-V": 1.36, "Hartree–Fock": 1.38, "MP2": 1.36, "CCSD(T)": 1.36, "ZBL": 1.49, "Kr–C": 1.63, "Molière": 1.92}, "formulas'_errors_in_%_of_r²SCAN's_area": {"ZBL": 8.9, "Kr–C": 19.3, "Molière": 40.3}, "nuclear_stopping": {"Ne on V": {"energy_in_the_laboratory_eV": 419, "eV_Å²": {"r²SCAN": 232.0, "ZBL": 253.0}}, "V on Ne": {"energy_in_the_laboratory_eV": 1057, "eV_Å²": {"r²SCAN": 587.0, "ZBL": 639.0}}}}, {"energy_eV": 1000, "area_Å²": {"r²SCAN": 0.655, "LDA": 0.651, "PBE0": 0.654, "ωB97M-V": 0.655, "Hartree–Fock": 0.657, "MP2": 0.654, "CCSD(T)": 0.655, "ZBL": 0.662, "Kr–C": 0.722, "Molière": 0.795}, "formulas'_errors_in_%_of_r²SCAN's_area": {"ZBL": 1.1, "Kr–C": 10.2, "Molière": 21.4}, "nuclear_stopping": {"Ne on V": {"energy_in_the_laboratory_eV": 1396, "eV_Å²": {"r²SCAN": 372.0, "ZBL": 376.0}}, "V on Ne": {"energy_in_the_laboratory_eV": 3524, "eV_Å²": {"r²SCAN": 938.0, "ZBL": 949.0}}}}, {"energy_eV": 3000, "area_Å²": {"r²SCAN": 0.283, "LDA": 0.282, "PBE0": 0.283, "ωB97M-V": 0.284, "Hartree–Fock": 0.284, "MP2": 0.283, "CCSD(T)": 0.283, "ZBL": 0.28, "Kr–C": 0.3, "Molière": 0.304}, "formulas'_errors_in_%_of_r²SCAN's_area": {"ZBL": -1.2, "Kr–C": 5.7, "Molière": 7.2}, "nuclear_stopping": {"Ne on V": {"energy_in_the_laboratory_eV": 4188, "eV_Å²": {"r²SCAN": 483.0, "ZBL": 477.0}}, "V on Ne": {"energy_in_the_laboratory_eV": 10573, "eV_Å²": {"r²SCAN": 1220.0, "ZBL": 1200.0}}}}]}, "electronic_states": {"about": "In r²SCAN. The screening is the energy as a share of the bare nuclei's repulsion. The spin is the excess of electrons with one spin over those with the other, or 2S. Where S² is well over S(S + 1), the determinant mixes several spin states, and its spin needn't be the true ground state's. Other methods' spins are given where their lowest configuration's differs. A dipole is positive if the second atom's end is. The next configuration's energy is over the lowest's, and is given only where one that was run lies within 1 eV. It has to differ in its numbers of σ, π, δ or φ electrons, or of doubly filled orbitals.", "values": [{"distance_Å": 0.125, "screening": 0.427, "electrons": "15 σ, 14 π, 4 δ", "spin": 3, "S²": 3.75, "highest_filled_level_eV": -5.0, "dipole_D": -0.61, "next_configuration_eV": 0.66, "starts_tried": 10}, {"distance_Å": 0.15, "screening": 0.372, "electrons": "15 σ, 14 π, 4 δ", "spin": 3, "S²": 3.75, "highest_filled_level_eV": -4.88, "dipole_D": -0.17, "spin_in_other_methods": {"LDA": 1}, "next_configuration_eV": 0.35, "starts_tried": 13}, {"distance_Å": 0.2, "screening": 0.284, "electrons": "17 σ, 12 π, 4 δ", "spin": 1, "S²": 0.75, "highest_filled_level_eV": -3.01, "dipole_D": -3.18, "next_configuration_eV": 0.33, "starts_tried": 11}, {"distance_Å": 0.25, "screening": 0.221, "electrons": "16 σ, 13 π, 4 δ", "spin": 1, "S²": 0.76, "highest_filled_level_eV": -2.67, "dipole_D": 3.17, "next_configuration_eV": 0.15, "starts_tried": 7}, {"distance_Å": 0.3, "screening": 0.178, "electrons": "16 σ, 13 π, 4 δ", "spin": 1, "S²": 0.76, "highest_filled_level_eV": -2.81, "dipole_D": 3.49, "next_configuration_eV": 0.62, "starts_tried": 7}, {"distance_Å": 0.35, "screening": 0.147, "electrons": "16 σ, 13 π, 4 δ", "spin": 1, "S²": 0.76, "highest_filled_level_eV": -3.08, "dipole_D": 3.51, "next_configuration_eV": 0.99, "starts_tried": 8}, {"distance_Å": 0.4, "screening": 0.121, "electrons": "17 σ, 12 π, 4 δ", "spin": 1, "S²": 0.76, "highest_filled_level_eV": -2.84, "dipole_D": 1.88, "next_configuration_eV": 0.54, "starts_tried": 9}, {"distance_Å": 0.45, "screening": 0.0969, "electrons": "17 σ, 12 π, 4 δ", "spin": 1, "S²": 0.75, "highest_filled_level_eV": -4.22, "dipole_D": 1.07, "starts_tried": 14}, {"distance_Å": 0.5, "screening": 0.0773, "electrons": "17 σ, 12 π, 4 δ", "spin": 1, "S²": 0.75, "highest_filled_level_eV": -4.09, "dipole_D": 0.99, "starts_tried": 14}, {"distance_Å": 0.6, "screening": 0.0505, "electrons": "17 σ, 12 π, 4 δ", "spin": 1, "S²": 0.75, "highest_filled_level_eV": -3.32, "dipole_D": 1.21, "spin_in_other_methods": {"Hartree–Fock": 3}, "next_configuration_eV": 0.98, "starts_tried": 14}, {"distance_Å": 0.7, "screening": 0.0348, "electrons": "17 σ, 12 π, 4 δ", "spin": 1, "S²": 0.75, "highest_filled_level_eV": -2.71, "dipole_D": 0.67, "spin_in_other_methods": {"Hartree–Fock": 3}, "next_configuration_eV": 0.24, "starts_tried": 20}, {"distance_Å": 0.8, "screening": 0.0253, "electrons": "18 σ, 12 π, 3 δ", "spin": 1, "S²": 0.77, "highest_filled_level_eV": -4.04, "dipole_D": -0.77, "spin_in_other_methods": {"Hartree–Fock": 3}, "next_configuration_eV": 0.27, "starts_tried": 24}, {"distance_Å": 0.9, "screening": 0.0189, "electrons": "18 σ, 12 π, 3 δ", "spin": 1, "S²": 0.76, "highest_filled_level_eV": -3.97, "dipole_D": -1.86, "spin_in_other_methods": {"Hartree–Fock": 5}, "next_configuration_eV": 0.53, "starts_tried": 16}, {"distance_Å": 1.0, "screening": 0.0141, "electrons": "18 σ, 12 π, 3 δ", "spin": 1, "S²": 0.76, "highest_filled_level_eV": -3.4, "dipole_D": -2.26, "spin_in_other_methods": {"Hartree–Fock": 3}, "next_configuration_eV": 0.16, "starts_tried": 20}, {"distance_Å": 1.1, "screening": 0.0101, "electrons": "18 σ, 13 π, 2 δ", "spin": 3, "S²": 3.79, "highest_filled_level_eV": -3.55, "dipole_D": -2.27, "next_configuration_eV": 0.27, "starts_tried": 19}, {"distance_Å": 1.2, "screening": 0.00708, "electrons": "18 σ, 13 π, 2 δ", "spin": 3, "S²": 3.8, "highest_filled_level_eV": -3.64, "dipole_D": -2.08, "next_configuration_eV": 0.17, "starts_tried": 22}, {"distance_Å": 1.3, "screening": 0.00488, "electrons": "17 σ, 14 π, 2 δ", "spin": 5, "S²": 8.75, "highest_filled_level_eV": -2.49, "dipole_D": -3.12, "spin_in_other_methods": {"LDA": 3, "PBE0": 3, "ωB97M-V": 3, "Hartree–Fock": 3, "MP2": 3, "CCSD(T)": 3}, "next_configuration_eV": 0.04, "starts_tried": 21}, {"distance_Å": 1.4, "screening": 0.00327, "electrons": "17 σ, 14 π, 2 δ", "spin": 5, "S²": 8.75, "highest_filled_level_eV": -2.5, "dipole_D": -2.79, "spin_in_other_methods": {"LDA": 3, "PBE0": 3, "ωB97M-V": 3, "Hartree–Fock": 3, "MP2": 3, "CCSD(T)": 3}, "next_configuration_eV": 0.27, "starts_tried": 22}, {"distance_Å": 1.5, "screening": 0.00216, "electrons": "17 σ, 14 π, 2 δ", "spin": 5, "S²": 8.75, "highest_filled_level_eV": -2.47, "dipole_D": -2.44, "spin_in_other_methods": {"ωB97M-V": 3, "Hartree–Fock": 3, "CCSD(T)": 3}, "next_configuration_eV": 0.3, "starts_tried": 22}, {"distance_Å": 1.6, "screening": 0.00141, "electrons": "17 σ, 14 π, 2 δ", "spin": 5, "S²": 8.75, "highest_filled_level_eV": -2.44, "dipole_D": -2.15, "spin_in_other_methods": {"ωB97M-V": 3, "Hartree–Fock": 3, "CCSD(T)": 3}, "next_configuration_eV": 0.36, "starts_tried": 22}, {"distance_Å": 1.8, "screening": 0.000598, "electrons": "17 σ, 14 π, 2 δ", "spin": 5, "S²": 8.75, "highest_filled_level_eV": -2.5, "dipole_D": -1.77, "spin_in_other_methods": {"ωB97M-V": 3, "Hartree–Fock": 3, "CCSD(T)": 3}, "next_configuration_eV": 0.48, "starts_tried": 16}, {"distance_Å": 2.0, "screening": 0.00026, "electrons": "17 σ, 14 π, 2 δ", "spin": 5, "S²": 8.75, "highest_filled_level_eV": -2.6, "dipole_D": -1.51, "spin_in_other_methods": {"ωB97M-V": 3, "Hartree–Fock": 3, "CCSD(T)": 3}, "next_configuration_eV": 0.42, "starts_tried": 16}, {"distance_Å": 2.2, "screening": 0.000124, "electrons": "17 σ, 14 π, 2 δ", "spin": 5, "S²": 8.75, "highest_filled_level_eV": -2.67, "dipole_D": -1.26, "spin_in_other_methods": {"ωB97M-V": 3, "Hartree–Fock": 3, "CCSD(T)": 3}, "next_configuration_eV": 0.28, "starts_tried": 20}, {"distance_Å": 2.4, "screening": 6.48e-05, "electrons": "17 σ, 14 π, 2 δ", "spin": 5, "S²": 8.75, "highest_filled_level_eV": -2.72, "dipole_D": -1.01, "spin_in_other_methods": {"ωB97M-V": 3, "Hartree–Fock": 3, "CCSD(T)": 3}, "next_configuration_eV": 0.18, "starts_tried": 20}, {"distance_Å": 2.6, "screening": 3.53e-05, "electrons": "17 σ, 14 π, 2 δ", "spin": 5, "S²": 8.75, "highest_filled_level_eV": -2.75, "dipole_D": -0.77, "spin_in_other_methods": {"ωB97M-V": 3, "Hartree–Fock": 3, "CCSD(T)": 3}, "next_configuration_eV": 0.12, "starts_tried": 20}]}, "convergence_with_the_basis": [{"distance_Å": 0.25, "r²SCAN_eV": {"double_zeta": 2962.1, "triple_zeta": 2931.7, "quadruple_zeta": 2930.7}, "triple_over_quadruple_in_%": 0.0}, {"distance_Å": 0.6, "r²SCAN_eV": {"double_zeta": 284.7, "triple_zeta": 278.7, "quadruple_zeta": 278.2}, "triple_over_quadruple_in_%": 0.2}, {"distance_Å": 1.1, "r²SCAN_eV": {"double_zeta": 30.72, "triple_zeta": 30.49, "quadruple_zeta": 30.46}, "triple_over_quadruple_in_%": 0.1}, {"distance_Å": 1.6, "r²SCAN_eV": {"double_zeta": 2.949, "triple_zeta": 2.929, "quadruple_zeta": 2.923}, "triple_over_quadruple_in_%": 0.2}], "against_VASP": {"about": "How close VASP's PAW files can come. These are other runs than those above: r²SCAN without spin and with Fermi smearing of 0.3 eV, for the pair and its atoms, so that both codes treat spin and occupations alike. The values are free energies. VASP had its PBE-made files, a cubic box of 11 Å and the stated cutoff. Its error is against PySCF with all electrons, and includes those of its frozen cores, its overlapping spheres, its cutoff and its box, and that of PySCF's basis. The box's reached 3.5% in tests with Cs, at 3 eV. VASP's error is given as a percentage only where the all-electron repulsion is over 3 eV. A null is a run that didn't converge or finish, as VASP's may not where its spheres overlap far.", "values": [{"distance_Å": 0.7, "all_electrons_eV": 161.9, "VASP_eV": {"Ne and V at 400 eV": 163.3, "Ne and V_pv at 400 eV": 237.2, "Ne_GW and V_sv_GW at 900 eV": 234.3}, "error_in_%": {"Ne and V at 400 eV": 0.9, "Ne and V_pv at 400 eV": 46.5, "Ne_GW and V_sv_GW at 900 eV": 44.7}}, {"distance_Å": 0.8, "all_electrons_eV": 102.1, "VASP_eV": {"Ne and V at 400 eV": 106.8, "Ne and V_pv at 400 eV": 148.5, "Ne_GW and V_sv_GW at 900 eV": 136.5}, "error_in_%": {"Ne and V at 400 eV": 4.6, "Ne and V_pv at 400 eV": 45.4, "Ne_GW and V_sv_GW at 900 eV": 33.6}}, {"distance_Å": 0.9, "all_electrons_eV": 67.3, "VASP_eV": {"Ne and V at 400 eV": 68.07, "Ne and V_pv at 400 eV": 90.39, "Ne_GW and V_sv_GW at 900 eV": 80.42}, "error_in_%": {"Ne and V at 400 eV": 1.1, "Ne and V_pv at 400 eV": 34.3, "Ne_GW and V_sv_GW at 900 eV": 19.5}}, {"distance_Å": 1.0, "all_electrons_eV": 44.41, "VASP_eV": {"Ne and V at 400 eV": 41.74, "Ne and V_pv at 400 eV": 54.09, "Ne_GW and V_sv_GW at 900 eV": 48.45}, "error_in_%": {"Ne and V at 400 eV": -6.0, "Ne and V_pv at 400 eV": 21.8, "Ne_GW and V_sv_GW at 900 eV": 9.1}}, {"distance_Å": 1.1, "all_electrons_eV": 28.76, "VASP_eV": {"Ne and V at 400 eV": 25.27, "Ne and V_pv at 400 eV": 32.41, "Ne_GW and V_sv_GW at 900 eV": 29.84}, "error_in_%": {"Ne and V at 400 eV": -12.1, "Ne and V_pv at 400 eV": 12.7, "Ne_GW and V_sv_GW at 900 eV": 3.7}}, {"distance_Å": 1.2, "all_electrons_eV": 18.25, "VASP_eV": {"Ne and V at 400 eV": 15.53, "Ne and V_pv at 400 eV": 19.65, "Ne_GW and V_sv_GW at 900 eV": 18.57}, "error_in_%": {"Ne and V at 400 eV": -14.9, "Ne and V_pv at 400 eV": 7.7, "Ne_GW and V_sv_GW at 900 eV": 1.8}}, {"distance_Å": 1.3, "all_electrons_eV": 11.39, "VASP_eV": {"Ne and V at 400 eV": 9.793, "Ne and V_pv at 400 eV": 12.07, "Ne_GW and V_sv_GW at 900 eV": 11.55}, "error_in_%": {"Ne and V at 400 eV": -14.0, "Ne and V_pv at 400 eV": 6.0, "Ne_GW and V_sv_GW at 900 eV": 1.4}}, {"distance_Å": 1.4, "all_electrons_eV": 7.016, "VASP_eV": {"Ne and V at 400 eV": 6.304, "Ne and V_pv at 400 eV": 7.418, "Ne_GW and V_sv_GW at 900 eV": 7.127}, "error_in_%": {"Ne and V at 400 eV": -10.1, "Ne and V_pv at 400 eV": 5.7, "Ne_GW and V_sv_GW at 900 eV": 1.6}}, {"distance_Å": 1.5, "all_electrons_eV": 4.29, "VASP_eV": {"Ne and V at 400 eV": 4.071, "Ne and V_pv at 400 eV": 4.542, "Ne_GW and V_sv_GW at 900 eV": 4.357}, "error_in_%": {"Ne and V at 400 eV": -5.1, "Ne and V_pv at 400 eV": 5.9, "Ne_GW and V_sv_GW at 900 eV": 1.6}}, {"distance_Å": 1.6, "all_electrons_eV": 2.618, "VASP_eV": {"Ne and V at 400 eV": 2.583, "Ne and V_pv at 400 eV": 2.768, "Ne_GW and V_sv_GW at 900 eV": 2.652}}, {"distance_Å": 1.8, "all_electrons_eV": 1.012, "VASP_eV": {"Ne and V at 400 eV": 1.015, "Ne and V_pv at 400 eV": 1.068, "Ne_GW and V_sv_GW at 900 eV": 1.014}}, {"distance_Å": 2.0, "all_electrons_eV": 0.455, "VASP_eV": {"Ne and V at 400 eV": 0.451, "Ne and V_pv at 400 eV": 0.483, "Ne_GW and V_sv_GW at 900 eV": 0.452}}]}, "run_times": ["a free atom's levels in PySCF, in r²SCAN and then Hartree–Fock, to choose its frozen core, 2 runs (1 atoms): 2 to 5 s each on 16 vCPUs (AMD EPYC).", "all-electron runs of a free atom in PySCF: a search of its configurations in r²SCAN, and then LDA, PBE0, ωB97M-V, Hartree–Fock, MP2 and CCSD(T), 2 runs (1 atoms): 5 to 315 s each on 16 vCPUs (AMD EPYC).", "all-electron runs of the pair at each distance in PySCF: a search of its configurations in r²SCAN, and then LDA, PBE0, ωB97M-V, Hartree–Fock, MP2 and CCSD(T) (2 atoms): 6,418 s on 16 vCPUs (AMD EPYC).", "a search of the pair's configurations, in all-electron Hartree–Fock in PySCF (2 atoms): 543 s on 16 vCPUs (AMD EPYC).", "all-electron runs of a free atom in PySCF, from each high-spin filling of its s and d orbitals: r²SCAN, LDA, PBE0, ωB97M-V, Hartree–Fock, MP2 and CCSD(T) (1 atoms): 146 s on 16 vCPUs (AMD EPYC).", "all-electron r²SCAN single points without spin in PySCF, of the pair and its atoms (2 atoms): 35 s on 16 vCPUs (AMD EPYC)."]}